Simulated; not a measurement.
{"material": "amorphous Zr₅₇Hf₄₃ oxynitride with 35% N", "family": "amorphous high-κ oxides", "design": {"base": "Zr", "second": "Hf", "second_percent": 43, "third": null, "third_percent": 0, "fourth": null, "fourth_percent": 0, "nitrogen": 35}, "nominal_atomic_percent": {"Hf": 15.91, "N": 22.05, "O": 40.94, "Zr": 21.09}, "method": "One cell of this glass, which learned potentials quenched from the melt and DFT then relaxed. One cell's values scatter about the glass's. Springs kept the hot anions from pairing. So fast a quench leaves more disorder than a real glass has, and the composition may really crystallise or unmix. VASP then calculated the cells in r²SCAN+rVV10 at one k-point, without spin. A cell counts as relaxed if no force is over 0.15 eV/Å. A learned potential proposes how the ions follow a strain or a field, and directions in which it slides are pinned. That can leave one cell's modulus a fifth too high. The moduli are Voigt's averages, an upper bound. Neighbours are counted within 1.32 times the cation's usual distance to its three nearest anions, and their means are over the cations. The mean bond length averages each kind of bond's median. The formation energy is from the elements' crystals and molecules, whose runs had their own cutoff and k-meshes, with no correction. The electrons' responses are plain r²SCAN's. The spectrum is of independent electrons on a finer mesh, with the empty bands raised by HSE06's shift. Tauc's line is fitted where α is 30,000 to 200,000 per cm, and no gap is given where it ends well below the cells' lowest transitions. The index is at 633 nm, from ε∞ in a finite field, with that spectrum's dispersion.", "check_against_measurements": {"summary": "Against measurements on dense films and bulk glasses of oxides and oxynitrides, this method's mean error, and its root-mean-square error in a change, were: density 1% low and 5% (45 cases); Young's modulus 18% low and 21% (29 cases); index 1% high and 3% (34 cases); dielectric constant κ 3% low and 37% (76 cases); Tauc gap 13% low and 23% (31 cases, and 1 with no value). Over amorphous materials of all sorts, they were 1% high and 2% for 50 bond lengths, and 1% high and 13% for 53 coordination numbers. No formation energy or thermal conductivity was compared.", "properties": {"density": {"bar": "met", "least_change_taken_as_resolved": "12%"}, "Young's modulus": {"bar": "missed, with an error in a change of 21% (23% among films), against a bar of 11% and 64% for predicting no change", "least_change_taken_as_resolved": "26%"}, "refractive index": {"bar": "missed, with an error in a change of 4.1% among films, against a bar of 3.5% and 19% for predicting no change", "least_change_taken_as_resolved": "7%"}, "dielectric constant κ": {"bar": "missed, with an error in a change of 37% (45% among films), against a bar of 15% and 90% for predicting no change", "least_change_taken_as_resolved": "57%"}, "Tauc gap": {"bar": "missed, with an error in a change of 23%, against a bar of 9% and 39% for predicting no change", "least_change_taken_as_resolved": "26%"}, "mean bond length": {"bar": "missed, with an error in a change of 2.7% among films, against a bar of 2% and 22% for predicting no change", "least_change_taken_as_resolved": "4%"}, "mean coordination number": {"bar": "missed, with an error in a change of 13% (15% among films), against a bar of 10% and 69% for predicting no change", "least_change_taken_as_resolved": "17%"}}}, "known_limit": "In the comparison with measurements, five of nine films with much La or Zr had a calculated κ of 1.6 to 1.8 times the measured one, though two of LaLuO₃ had a third too little. So a rise in κ that comes from adding either may not be real.", "atoms_in_the_cell": {"Hf": 16, "N": 22, "O": 41, "Zr": 21}, "density_g_per_cm3": 7.528, "youngs_modulus_gpa": 149.901, "mean_coordination": 6.027, "mean_bond_length_angstrom": 2.141, "formation_energy_ev_per_atom": -2.961, "static_dielectric_constant": 27.856, "refractive_index": 2.45, "tauc_gap_ev": 3.302, "bulk_modulus_gpa": 132.369, "shear_modulus_gpa": 57.159, "electronic_dielectric_constant": 5.656, "hse06_gap_between_levels_at_gamma_ev": 3.517, "failures": [], "structure_from_the_learned_potential": {"cubic_cell_side_angstrom": 10.831, "positions_angstrom": {"Hf": [[6.369, 7.792, 4.552], [9.901, 0.375, 1.051], [1.191, 0.929, 5.75], [0.737, 6.328, 2.553], [5.592, 2.084, 1.151], [8.008, 2.3, 9.902], [0.414, 0.375, 8.701], [2.641, 3.486, 1.843], [2.523, 3.335, 8.562], [9.599, 8.995, 6.327], [7.264, 7.661, 8.62], [6.861, 9.94, 0.576], [9.001, 5.791, 5.421], [4.313, 0.381, 3.436], [3.896, 0.34, 9.01], [8.866, 8.197, 2.624]], "N": [[0.858, 4.401, 9.101], [5.67, 6.382, 9.025], [4.946, 9.321, 8.083], [9.968, 4.286, 6.593], [5.06, 6.614, 3.375], [10.337, 7.095, 6.443], [5.305, 1.983, 4.317], [3.617, 6.572, 0.384], [8.69, 6.896, 9.89], [9.981, 1.549, 10.063], [8.469, 3.035, 4.56], [8.958, 9.392, 0.94], [2.12, 5.622, 6.285], [2.212, 1.544, 9.526], [10.48, 1.369, 7.067], [2.405, 7.322, 3.147], [10.257, 9.379, 8.249], [7.839, 6.099, 7.246], [3.576, 1.565, 1.817], [2.775, 0.034, 4.72], [5.482, 8.551, 0.359], [4.844, 0.863, 7.184]], "O": [[9.236, 6.394, 1.964], [5.375, 0.746, 10.351], [6.344, 3.39, 10.492], [4.707, 4.604, 5.15], [6.475, 5.663, 1.147], [10.753, 8.061, 3.335], [7.719, 0.629, 5.751], [2.354, 2.7, 6.493], [0.948, 2.154, 1.356], [6.907, 8.627, 2.724], [7.23, 5.732, 4.413], [6.108, 0.335, 2.266], [0.493, 10.23, 10.628], [0.776, 10.493, 2.273], [10.534, 5.065, 3.98], [2.571, 8.251, 5.655], [0.673, 7.319, 0.655], [3.157, 4.049, 10.494], [0.35, 6.939, 8.981], [9.196, 1.103, 2.83], [7.682, 1.533, 8.176], [0.185, 9.995, 5.214], [7.56, 8.903, 6.877], [8.953, 4.136, 9.647], [7.393, 9.694, 9.378], [5.102, 7.049, 6.049], [2.152, 10.606, 7.426], [5.246, 9.597, 4.734], [3.098, 9.77, 10.267], [6.92, 3.018, 2.413], [7.78, 1.072, 0.578], [4.618, 3.978, 1.774], [4.361, 4.021, 7.981], [2.315, 4.564, 3.562], [9.417, 3.754, 1.268], [2.758, 7.026, 8.701], [1.117, 4.793, 1.144], [3.31, 9.693, 2.253], [0.62, 2.379, 4.37], [6.624, 3.471, 6.692], [8.484, 7.921, 4.684]], "Zr": [[7.313, 1.418, 3.89], [1.611, 9.243, 3.701], [3.418, 6.314, 4.729], [4.271, 8.083, 9.616], [5.005, 5.096, 10.583], [5.833, 5.377, 7.096], [2.233, 0.173, 0.895], [6.711, 10.638, 7.588], [8.281, 5.405, 0.498], [9.77, 5.581, 8.301], [4.277, 7.787, 1.887], [3.865, 9.77, 6.275], [10.219, 8.442, 10.129], [1.791, 6.034, 10.296], [0.998, 4.157, 5.519], [4.809, 2.645, 6.188], [1.465, 7.303, 7.129], [9.887, 3.002, 3.177], [0.057, 3.266, 10.656], [5.885, 4.573, 3.415], [8.764, 2.446, 6.545]]}}, "structure_relaxed_by_dft": {"cubic_cell_side_angstrom": 10.816, "positions_angstrom": {"Hf": [[6.351, 7.826, 4.551], [9.885, 0.319, 1.074], [1.174, 0.929, 5.724], [0.751, 6.25, 2.548], [5.604, 2.098, 1.147], [8.005, 2.24, 9.915], [0.395, 0.335, 8.67], [2.651, 3.481, 1.822], [2.528, 3.39, 8.508], [9.56, 9.005, 6.306], [7.291, 7.62, 8.638], [6.906, 9.831, 0.772], [8.977, 5.802, 5.424], [4.297, 0.401, 3.441], [3.825, 0.434, 8.969], [8.875, 8.039, 2.613]], "N": [[0.868, 4.418, 9.07], [5.671, 6.411, 9.026], [4.921, 9.364, 8.073], [9.959, 4.282, 6.57], [5.051, 6.649, 3.384], [10.308, 7.097, 6.424], [5.305, 2.019, 4.277], [3.626, 6.581, 0.373], [8.69, 6.805, 9.9], [9.953, 1.468, 10.069], [8.453, 3.021, 4.556], [8.99, 9.29, 0.977], [2.124, 5.609, 6.298], [2.128, 1.634, 9.501], [10.461, 1.366, 7.065], [2.395, 7.306, 3.144], [10.227, 9.328, 8.234], [7.823, 6.067, 7.237], [3.587, 1.569, 1.794], [2.764, 0.035, 4.729], [5.373, 8.664, 0.41], [4.826, 0.857, 7.139]], "O": [[9.243, 6.24, 1.935], [5.298, 1.075, 10.191], [6.537, 3.542, 10.574], [4.715, 4.623, 5.139], [6.454, 5.72, 1.21], [10.737, 7.984, 3.331], [7.719, 0.593, 5.748], [2.36, 2.698, 6.47], [0.977, 2.114, 1.36], [6.937, 8.648, 2.683], [7.23, 5.764, 4.382], [6.079, 0.349, 2.267], [0.493, 10.176, 10.607], [0.739, 10.457, 2.272], [10.506, 5.03, 3.977], [2.549, 8.234, 5.632], [0.693, 7.282, 0.668], [3.181, 4.065, 10.459], [0.351, 6.923, 8.966], [9.166, 1.09, 2.832], [7.659, 1.535, 8.167], [0.168, 9.987, 5.189], [7.536, 8.884, 6.888], [9.007, 4.043, 9.57], [7.357, 9.617, 9.437], [5.091, 7.097, 6.038], [2.137, 10.6, 7.436], [5.229, 9.607, 4.692], [3.086, 9.836, 10.23], [6.954, 3.049, 2.405], [7.722, 0.974, 0.576], [4.62, 3.973, 1.768], [4.385, 4.037, 7.964], [2.289, 4.584, 3.533], [9.419, 3.63, 1.202], [2.745, 7.083, 8.698], [1.116, 4.751, 1.11], [3.255, 9.704, 2.274], [0.622, 2.365, 4.35], [6.617, 3.472, 6.658], [8.468, 7.937, 4.676]], "Zr": [[7.313, 1.408, 3.906], [1.584, 9.214, 3.703], [3.423, 6.316, 4.733], [4.27, 8.141, 9.599], [5.015, 5.118, 10.587], [5.827, 5.374, 7.066], [2.209, 0.186, 0.917], [6.699, 10.605, 7.639], [8.214, 5.252, 0.477], [9.789, 5.528, 8.308], [4.225, 7.791, 1.902], [3.85, 9.754, 6.263], [10.218, 8.386, 10.136], [1.804, 6.036, 10.276], [0.999, 4.152, 5.501], [4.783, 2.646, 6.157], [1.446, 7.311, 7.12], [9.866, 2.996, 3.154], [0.116, 3.172, 10.58], [5.907, 4.588, 3.388], [8.74, 2.454, 6.554]]}}, "run_times": ["melt and quench on the learned potential PET-MAD-S 1.6 (with VASP's single points, to correct its pressure), 6 runs (100 atoms): 6,386 to 14,768 s each on 4 vCPUs (AMD EPYC).", "r²SCAN+rVV10 relaxation in VASP, 6 runs (100 atoms): 406 to 952 s each on 16 vCPUs (AMD EPYC, Intel Xeon).", "r²SCAN response to a field in VASP, 4 runs (100 atoms): 1,127 to 5,245 s each on 16 vCPUs (AMD EPYC, Intel Xeon).", "r²SCAN+rVV10 force constants in VASP, 4 runs (100 atoms): 812 to 1,045 s each on 16 vCPUs (AMD EPYC, Intel Xeon).", "r²SCAN+rVV10 elastic constants in VASP, 6 runs (100 atoms): 886 to 1,203 s each on 16 vCPUs (AMD EPYC, Intel Xeon).", "HSE06 levels in VASP, 4 runs (100 atoms): 248 to 384 s each on 16 vCPUs (AMD EPYC, Intel Xeon).", "r²SCAN optical spectrum in VASP, 4 runs (100 atoms): 690 to 1,916 s each on 16 vCPUs (AMD EPYC)."]}